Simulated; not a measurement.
{"film": "amorphous In–Zn oxide (In:Zn = 1:5)", "defect": "an oxygen vacancy", "method": "Plane-wave PAW DFT in VASP 6.6.1, with the potentials In_d, Ga_d_GW, Zn, O and H, at 450 eV, in a periodic amorphous cell of about 72 metal atoms, made self-consistent at the one k-point (¼, ¼, ¼). Each run begins with a rough one in PBEsol, which in a charged cell gives a BRMIX warning, as it starts from neutral atoms. Every run is a single point at a structure that r²SCAN relaxed in our DFT code, in a cell that a learned potential had quenched. A defect's structure is a minimum from a search about one site. It needn't be the lowest there, nor its charge the stable one. The cell has one defect for about 100 O, and a uniform background cancels any charge. Its O are matched to the perfect film's by the least movement, which also names any vacant site, and a distance from the defect is from the nearest of that site and its H. The O K edge is the absorption of X-rays by one O's 1s electron, in the dipole approximation, as the mean of three polarisations. The cell is made self-consistent, without spin, with a whole 1s electron or half of one taken from that O and from the cell, in the meta-GGA r²SCAN or LAK. With that density held, the empty levels are found at four special k-points. A line's energy is its level, plus the cost in total energy of the whole hole in the same functional, plus one constant for each method, which puts crystalline ZnO's highest peak at 537.6 eV, the median of seven published spectra, which span 1.1 eV. Lines are Gaussians, 1 eV wide at half height, and there are no vibrations or excitations of a second electron. Everything is for 528 to 548 eV. The edge is where the cross-section first reaches 0.25 Mb, the mean energy is weighted by it, and a peak is a maximum that stands out by 3% of the highest. An initial-state shift is the depth of r²SCAN's 1s level with no hole, less the mean in the perfect cell. For that, the levels of the half of the atoms that lie furthest from the defect are aligned with the perfect cell's. The O is the hydroxyl's, or at a vacancy the one within 4 Å whose level the vacancy changes most, up or down. It's compared with the O at the same site of the perfect film. A film's spectrum would be the mean over all its O. In, Ga and Zn count as bonded to O within 2.65, 2.35 and 2.5 Å, and to H within 2.45, 2.2 and 2.25, and H to O within 1.3.", "film's_making": "The film is modelled by 6 cubic, periodic and stoichiometric cells of 150 atoms, with no surface and no hydrogen of their own. A learned potential cooled each from a melt, at 30 K/ps from 1,900 to 700 K, at no pressure. Most compositions were cooled more slowly, but those like this one then tend to crystallise. 2 more of this film's cells were dropped for beginning to crystallise. r²SCAN relaxed the cells to zero pressure, though a cube keeps a shear stress of about 1 GPa, and aged them: it put a vacancy (neutral, and +2) or a proton at each O, or a hydride beside each metal atom, relaxed, undid that and relaxed again, and kept any form that was over 0.04 eV lower with no O–O or metal–metal bond. A wider search can still find lower ones. A sputtered or ALD film isn't made so, and its structure may differ.", "known_errors": "At three sites in r²SCAN with a whole hole, a 3×3×3 mesh in place of the four k-points changed the cross-section by 1% on average, and moved the edge and peaks by at most 0.1 eV, though a faint peak can come or go. No larger cell was tried, and no second code has repeated a spectrum.", "lab_check": "Six measured peaks of crystalline β-Ga₂O₃, In₂O₃ and Mg(OH)₂ were compared with our nearest ones. On the scale that we had fixed beforehand, from the highest peaks of ZnO and MgO, r²SCAN's with a whole hole were 1.0 eV off on average, or 30% of the peaks' spacing, which misses our bar of 15%. That matched different peaks of MgO, so after seeing the spectra we set the scale here on ZnO alone. On it the miss is 0.5 eV (15%) with a whole hole in either functional, which is no fresh test. Half a hole does as well on the oxides, but gives no separate first peak in the hydroxide. The heights weren't checked, and we found no measured spectrum of a film like these or of a defect.", "series": "O K edges: oxygen vacancies in amorphous In–Zn oxide (In:Zn = 1:5)", "cell": {"name": "cell 5, site 104", "atoms_with_no_defect": "In12 Zn60 O78", "side_Å": 12.18, "film's_density_g/cm³": 5.92}, "charge": "0", "metals_about_the_vacant_site_in_the_perfect_film": "In2Zn2", "atoms_within_4_Å_of_the_defect_or_described_below,_by_their_numbers_in_this_cell,_xyz_in_Å": "the vacant site: 0.00 0.00 0.00; Zn 16: 0.64 -0.76 1.33; In 8: 0.74 1.79 -0.04; In 10: -2.26 0.31 0.22; Zn 60: -0.20 0.19 -2.30; O 114: -1.77 -0.71 -1.58; O 92: -1.61 2.32 0.32; Zn 37: 2.65 -0.90 -0.54; O 90: 1.80 -0.31 -2.21; O 80: 0.14 -2.71 1.11; In 0: -1.15 -2.65 -0.55; O 134: 2.59 -0.65 1.44; O 118: -0.17 2.15 -2.16; O 117: -0.38 -0.76 3.02; O 72: 0.81 2.32 2.03; O 85: -2.57 -1.88 0.78; Zn 55: -0.08 1.21 3.34; O 141: 2.76 2.09 -0.87; O 96: -2.93 0.53 2.22; O 110: 2.49 -2.91 -0.68; O 125: -0.48 -3.01 -2.50", "about_this_form": ["In r²SCAN this form's highest filled level lies over the conduction edge or within 0.3 eV of it, so in a larger cell the band may take its electrons."], "O": "atom 114", "is": "the most changed O within 4 Å", "neighbours_(and_how_many_O_each_metal_has)": "Zn at 1.95 Å (4 O), Zn at 1.98 Å (4 O), In at 2.13 Å (5 O), In at 2.28 Å (5 O)", "from_the_defect_Å": 2.48, "in_the_perfect_film": "Zn at 1.91 Å (4 O), Zn at 1.99 Å (5 O), In at 2.16 Å (6 O), In at 2.28 Å (5 O)", "moved_from_there_Å": 0.17, "initial-state_shift_in_r²SCAN_eV": 0.39, "of_which_the_change_from_the_perfect_film_eV": 0.59, "absorption_in_the_perfect_film": {"cross-section_in_Mb_at_every_0.5_eV_from_528_eV": {"r²SCAN, whole hole": "0.00 0.00 0.00 0.00 0.00 0.02 0.06 0.16 0.30 0.52 0.87 1.04 0.91 0.84 0.85 0.78 0.74 0.68 0.62 0.58 0.59 0.62 0.63 0.65 0.57 0.46 0.43 0.47 0.49 0.45 0.42 0.42 0.43 0.40 0.36 0.37 0.39 0.42 0.43 0.44 0.43", "r²SCAN, half a hole": "0.00 0.00 0.00 0.01 0.02 0.06 0.13 0.22 0.33 0.58 0.91 0.99 0.92 0.93 0.88 0.86 0.87 0.85 0.77 0.70 0.72 0.75 0.82 0.82 0.66 0.56 0.58 0.61 0.57 0.52 0.50 0.51 0.50 0.44 0.42 0.43 0.47 0.47 0.49 0.49 0.48", "LAK, whole hole": "0.00 0.00 0.00 0.00 0.00 0.02 0.07 0.18 0.31 0.56 0.91 1.03 0.87 0.80 0.82 0.75 0.70 0.64 0.58 0.55 0.56 0.58 0.60 0.62 0.55 0.44 0.42 0.45 0.47 0.44 0.40 0.40 0.42 0.40 0.37 0.36 0.39 0.41 0.43 0.43 0.43"}, "peaks_in_eV_(and_Mb)": {"r²SCAN, whole hole": "533.4 (1.04), 539.4 (0.65), 541.9 (0.49)", "r²SCAN, half a hole": "533.3 (1.00), 539.2 (0.84), 541.5 (0.61)", "LAK, whole hole": "533.4 (1.03), 539.4 (0.62), 541.9 (0.47)"}, "edge_eV": {"r²SCAN, whole hole": 531.84, "r²SCAN, half a hole": 531.68, "LAK, whole hole": 531.79}, "mean_energy_eV": {"r²SCAN, whole hole": 538.72, "r²SCAN, half a hole": 538.81, "LAK, whole hole": 538.68}}, "absorption_with_the_defect": {"cross-section_in_Mb_at_every_0.5_eV_from_528_eV": {"r²SCAN, whole hole": "0.00 0.00 0.00 0.00 0.00 0.02 0.07 0.19 0.38 0.64 0.83 1.02 1.05 0.88 0.81 0.80 0.73 0.64 0.60 0.59 0.60 0.60 0.57 0.58 0.56 0.47 0.41 0.41 0.44 0.44 0.41 0.39 0.37 0.38 0.35 0.32 0.34 0.38 0.41 0.45 0.45", "r²SCAN, half a hole": "0.00 0.00 0.00 0.00 0.02 0.07 0.16 0.30 0.50 0.68 0.85 1.04 1.00 0.96 0.98 0.94 0.87 0.81 0.75 0.71 0.72 0.73 0.74 0.76 0.67 0.54 0.51 0.54 0.55 0.51 0.48 0.44 0.45 0.42 0.37 0.37 0.40 0.44 0.48 0.49 0.47", "LAK, whole hole": "0.00 0.00 0.00 0.00 0.00 0.02 0.08 0.21 0.40 0.66 0.87 1.05 0.99 0.81 0.76 0.77 0.69 0.60 0.57 0.56 0.57 0.56 0.53 0.55 0.53 0.45 0.39 0.39 0.42 0.43 0.40 0.38 0.36 0.37 0.35 0.32 0.34 0.37 0.41 0.45 0.45"}, "peaks_in_eV_(and_Mb)": {"r²SCAN, whole hole": "533.8 (1.08), 542.3 (0.45)", "r²SCAN, half a hole": "533.6 (1.05), 539.4 (0.76), 541.8 (0.55)", "LAK, whole hole": "533.6 (1.07), 542.3 (0.43)"}, "edge_eV": {"r²SCAN, whole hole": 531.69, "r²SCAN, half a hole": 531.35, "LAK, whole hole": 531.64}, "mean_energy_eV": {"r²SCAN, whole hole": 538.5, "r²SCAN, half a hole": 538.51, "LAK, whole hole": 538.47}}, "change_from_the_perfect_film_eV": {"edge": {"r²SCAN, whole hole": -0.15, "r²SCAN, half a hole": -0.33, "LAK, whole hole": -0.15}, "mean energy": {"r²SCAN, whole hole": -0.21, "r²SCAN, half a hole": -0.3, "LAK, whole hole": -0.21}}, "run_times": ["r²SCAN ground state, with core levels and field gradients, in VASP, 2 runs (149 to 150 atoms): 293 to 380 s each on 16 vCPUs (Intel Xeon).", "r²SCAN single point with a core hole, and its absorption at that density, in VASP, 2 runs (149 to 150 atoms): 1,242 to 1,759 s each on 16 vCPUs (AMD EPYC, Intel Xeon).", "r²SCAN single point with half a core hole, and its absorption at that density, in VASP, 2 runs (149 to 150 atoms): 1,176 to 1,223 s each on 16 vCPUs (AMD EPYC).", "LAK single point with a core hole, and its absorption at that density, in VASP, 2 runs (149 to 150 atoms): 1,262 to 1,581 s each on 16 vCPUs (Intel Xeon).", "LAK ground state, with core levels and field gradients, in VASP, 2 runs (149 to 150 atoms): 388 to 424 s each on 16 vCPUs (Intel Xeon)."]}